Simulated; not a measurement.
{"subject": "A step of wet etching: the Si–N bond of Si(CH₃)(NH₂)₂–NHSiH₃, attacked in water by HF with HCl, with 3 further water molecules", "context": "The cluster is a free molecule that stands for one site of SiCN, with no lattice to hold it. The etchant is met in HF–HCl cleans. Clusters and etchants are crossed systematically, so this needn't be a workable etch, and one step's rate isn't a film's etch rate.", "cluster_smiles": "C[Si:1](N)(N)[NH:2][SiH3]", "etchant_smiles": "[FH:3].Cl", "numbered_atoms": "1 is the centre, 2 leaves it, and 3 or an atom like it attacks. Protons on N, O, S and halogens are free to move, so the names are of the starting forms.", "total_charge": 0, "method": {"search": "A learned potential (OrbMol-v2), with a correction for the solvent that we fitted to DFT, searched at random for the complexes, intermediates and saddles, with protons passing directly or by way of the other molecules. It kept only paths on which the named etchant breaks the named bond, though a water may bind the centre too, and which leave the cluster's other bonds whole. So an attack by another of the molecules, on another bond or on a capping group may be faster. Most of that search ran on a quicker network that we taught to copy the potential, which then refined the lowest. All structures are closed shells, so no path by way of radicals, or of the solid's own electrons and holes, was searched.", "structures_and_vibrations": "B3LYP-D4 in PySCF, in a C-PCM continuum of water with SMD's radii (but at least 2 Å for metals), then converged the lowest candidates, followed each saddle downhill to both its ends by relaxations in short steps, and gave the vibrations, by differences of its forces. Its basis is def2-SVP on H to F, and def2-TZVP on heavier atoms without the main groups' f functions, with diffuse functions on N, chalcogens and halogens. Every structure, vibration and energy here is from DFT or beyond. ", "energies": "Final energies are single points by PySCF, in the def2-TZVPD basis with density fitting, in SMD's continuum of water at 25 °C, with SMD18's radii for Br and I and at least 2 Å for each metal. Elements past Kr have def2's scalar-relativistic core potentials, and there is no other relativity, no spin–orbit coupling and no counterpoise correction. The second continuum is C-PCM, with 1.2 times the van der Waals radii (1.32 Å for H, and at least 2.4 Å for metals) and no surface tensions. The values in a vacuum are on the same structures. There most ions with two or more negative charges don't bind their last electrons, which only the basis holds in. CCSD(T) is a composite estimate of its basis limit in a vacuum, with ωB97M-V's solvation energy added: Hartree–Fock in quadruple zeta, MP2's correlation extrapolated from triple and quadruple zeta (both by PySCF), and Psi4's DLPNO-CCSD(T) less its local MP2 in triple zeta, with its normal cut-offs, but for a tight one on pairs and looser ones on triples. The bases are jun-cc-pV(n+d)Z for H, B to F and Al to Cl, cc-pwCVnZ for the d block, and aug-cc-pwCVnZ less its highest diffuse shell for the heavier p block, with core potentials from Cu on. The d block's outer cores and the heavier p block's d shells are correlated, and other cores are frozen. On 14 small reactions of ours, the local approximation was 0.014 eV (0.6% of their mean size) from canonical CCSD(T) on average, and at most 0.04 eV (3%), and bound every complex a little too weakly.", "charges_and_bond_orders": "Charges, Wiberg's bond orders (both in intrinsic atomic orbitals) and frontier levels are ωB97M-V's in SMD. Atoms are numbered by their lines in that point's own structure, and angles are in degrees.", "free_energies": "A free energy adds to each method's energy the zero-point and thermal terms of a rigid rotor and harmonic oscillator, with Grimme's free-rotor entropy for soft modes, at 1 mol/L. Each state is the lowest arrangement that was found for it, with no symmetry number or entropy of conformers, so values are for one bond. Changes of conformer and of hydrogen bonds, the moves of protons away from an intermediate's centre or within the reactants' and products' complexes, and a metal's uptake of water are all taken to be fast.", "barriers_and_rates": "The barrier is the largest rise in free energy along the path, from the separate reactants, their complex, or any intermediate that is reached before that rise's top. B3LYP-D4, with estimated thermal terms, judges which minima off the path are so reached. But where such a minimum seemed deep enough to raise the barrier, and its way in lay within about 30 kJ/mol of that top, ωB97M-V at 25 °C settles it for all methods. Every method's barrier is along the path that is lowest by ωB97M-V, which needn't be its own lowest. Rates are Eyring's, with no tunnelling or recrossing. The continuum is that of pure water at 25 °C at every temperature, which is a rough stand-in for a hot or concentrated bath, and its own entropy is counted in the energy. Bringing molecules together costs a gas's entropy here, so a barrier from the separate reactants probably grows too fast with temperature, by roughly 15 kJ/mol in 100 K, and these rates give no reliable activation energy."}, "known_errors": "These calculations missed their check against measurements, in every method. On 31 measured rates of molecules in water, ωB97M-V's barriers are 13 kJ/mol (17%) off on average, which is over a hundredfold in rate. It orders 49 of 53 clearly different pairs of molecules' rates rightly, but its differences are about as far off as the measured ones are large. Against 19 etch rates of Si, Ge and their compounds, each taken as one site's barrier, it's 27 kJ/mol (30%) off, and orders only 16 of 21 clear pairs rightly, so it doesn't predict selectivities. Its 22 activation energies are 30 kJ/mol (51%) too low on average. No molecule tested an oxidation, fluoride's attack on Si, or any bond of Si or Ge but Si–O, and nothing tested HfO₂, ZrO₂, a low-k film or any III–V compound but AlN. For Si–N bonds, ωB97M-V's barriers are 38 kJ/mol (40%) too low on average against six etch rates of silicon nitride, and they wrongly make it faster than silica in dilute HF. In our own tests, three new searches in place of the one, with an earlier and less thorough way of following them up, moved 102 barriers by 4 kJ/mol (6%) on average, 13 of them by over 10, and by at most 26. Converging and vibrating the structures again in a triple-zeta basis on every atom moved 21 smaller cases' barriers by 1.2 kJ/mol (1.4%) on average, and by at most 4. The forces leave out the grid's response. Adding it, on a finer grid, moved 34 structures' free energies by 0.3 kJ/mol on average (0.4% of a typical barrier), and by at most 3.", "separate_reactants": {"about": "The zero of every level is the cluster alone at 1 mol/L, and the etchant together with its waters at 1 mol/L, each in the continuum. That leaves out the coming together of Cl⁻, H₃O⁺ and HF from a dilute bath, whose free energy is +45 kJ/mol by ωB97M-V at 1 mol/L, from three waters round each.", "cluster": {"centre": "Si2", "centre's_charge": 1.68, "centre's_neighbours": [{"atoms": "Si2–N5", "group": "NH(Si), which leaves", "length_ang": 1.739, "bond_order": 0.75, "charge": -1.2, "hydrogen_bonds_accepted": 0}, {"atoms": "Si2–C1", "group": "CH₃", "length_ang": 1.864, "bond_order": 0.79, "charge": -0.93, "angle_from_the_leaving_atom": 107}, {"atoms": "Si2–N3", "group": "NH₂", "length_ang": 1.724, "bond_order": 0.81, "charge": -1.04, "hydrogen_bonds_accepted": 0, "angle_from_the_leaving_atom": 103}, {"atoms": "Si2–N4", "group": "NH₂", "length_ang": 1.727, "bond_order": 0.82, "charge": -1.05, "hydrogen_bonds_accepted": 0, "angle_from_the_leaving_atom": 118}], "highest_filled_eV": -9.227, "lowest_empty_eV": 0.889}, "etchant_with_its_waters": {"molecules": "Cl⁻ + HF + H₃O⁺ + 2 H₂O", "highest_filled_eV": -9.801, "imaginary_modes_counted_as_real_per_cm": ["38i"]}}, "mechanism": "associative: the centre takes a new group, and the bond breaks afterwards", "lowest_path_found": [{"point": "the reactants' complex", "molecules": "Si₂CH₁₃N₃²⁺ + F⁻ + Cl⁻ + 3 H₂O", "free_energy_at_25_C_kJ_per_mol": {"ωB97M-V": -37.5, "PBE0-D3(BJ)": -43.9, "r²SCAN-D4": -38.2, "LC-ωPBE-D3(BJ)": -42.3, "ωB97M-V in C-PCM": -38.2}, "energy_without_thermal_terms_by_ωB97M-V_kJ_per_mol": -117.0, "centre": "Si2", "centre's_charge": 1.72, "centre's_neighbours": [{"atoms": "Si2–N5", "group": "NH(Si), which leaves", "length_ang": 1.685, "bond_order": 0.91, "charge": -1.18, "hydrogen_bonds_accepted": 0}, {"atoms": "Si2–C1", "group": "CH₃", "length_ang": 1.828, "bond_order": 0.9, "charge": -0.91, "angle_from_the_leaving_atom": 118}, {"atoms": "Si2–N3", "group": "NH₃", "length_ang": 1.811, "bond_order": 0.64, "charge": -0.81, "hydrogen_bonds_accepted": 0, "angle_from_the_leaving_atom": 107}, {"atoms": "Si2–N4", "group": "NH₃", "length_ang": 1.819, "bond_order": 0.61, "charge": -0.81, "hydrogen_bonds_accepted": 0, "angle_from_the_leaving_atom": 111}]}, {"point": "saddle 1", "what": "Between the two ends of its descents, Si2–F7 forms.", "unstable_mode_per_cm": "106i", "that_mode_mostly_changes": ["Si2–F7"], "free_energy_at_25_C_kJ_per_mol": {"ωB97M-V": -26.7, "PBE0-D3(BJ)": -21.7, "r²SCAN-D4": -21.3, "LC-ωPBE-D3(BJ)": -28.0, "ωB97M-V in C-PCM": -19.7}, "energy_without_thermal_terms_by_ωB97M-V_kJ_per_mol": -107.2, "centre": "Si2", "centre's_charge": 1.7, "centre's_neighbours": [{"atoms": "Si2–N5", "group": "NH(Si), which leaves", "length_ang": 1.681, "bond_order": 0.92, "charge": -1.17, "hydrogen_bonds_accepted": 0}, {"atoms": "Si2–C1", "group": "CH₃", "length_ang": 1.828, "bond_order": 0.9, "charge": -0.9, "angle_from_the_leaving_atom": 121}, {"atoms": "Si2–N3", "group": "NH₃", "length_ang": 1.85, "bond_order": 0.59, "charge": -0.78, "hydrogen_bonds_accepted": 0, "angle_from_the_leaving_atom": 102}, {"atoms": "Si2–N4", "group": "NH₃", "length_ang": 1.823, "bond_order": 0.6, "charge": -0.8, "hydrogen_bonds_accepted": 0, "angle_from_the_leaving_atom": 116}, {"atoms": "Si2–F7", "group": "F", "length_ang": 2.694, "bond_order": 0.07, "charge": -0.7, "hydrogen_bonds_accepted": 2, "angle_from_the_leaving_atom": 80}]}, {"point": "intermediate 1", "what": "an adduct", "molecules": "Si₂CH₁₃N₃F⁺ + Cl⁻ + 3 H₂O", "free_energy_at_25_C_kJ_per_mol": {"ωB97M-V": -107.9, "PBE0-D3(BJ)": -99.3, "r²SCAN-D4": -99.4, "LC-ωPBE-D3(BJ)": -104.5, "ωB97M-V in C-PCM": -111.9}, "energy_without_thermal_terms_by_ωB97M-V_kJ_per_mol": -187.7, "centre": "Si2", "centre's_charge": 1.73, "centre's_neighbours": [{"atoms": "Si2–N5", "group": "NH(Si), which leaves", "length_ang": 1.723, "bond_order": 0.83, "charge": -1.16, "hydrogen_bonds_accepted": 0}, {"atoms": "Si2–C1", "group": "CH₃", "length_ang": 1.865, "bond_order": 0.81, "charge": -0.91, "angle_from_the_leaving_atom": 127}, {"atoms": "Si2–N3", "group": "NH₃", "length_ang": 2.005, "bond_order": 0.43, "charge": -0.78, "hydrogen_bonds_accepted": 0, "angle_from_the_leaving_atom": 89}, {"atoms": "Si2–N4", "group": "NH₃", "length_ang": 1.868, "bond_order": 0.55, "charge": -0.78, "hydrogen_bonds_accepted": 0, "angle_from_the_leaving_atom": 119}, {"atoms": "Si2–F7", "group": "F", "length_ang": 1.726, "bond_order": 0.47, "charge": -0.64, "hydrogen_bonds_accepted": 0, "angle_from_the_leaving_atom": 90}]}, {"point": "saddle 2", "what": "Between the two ends of its descents, H26 moves from O11 to O9 and H29 moves from N4 to O11.", "unstable_mode_per_cm": "580i", "that_mode_mostly_changes": ["O11–H26", "O9–H26"], "free_energy_at_25_C_kJ_per_mol": {"ωB97M-V": -52.8, "PBE0-D3(BJ)": -56.0, "r²SCAN-D4": -60.5, "LC-ωPBE-D3(BJ)": -53.2, "ωB97M-V in C-PCM": -53.2}, "energy_without_thermal_terms_by_ωB97M-V_kJ_per_mol": -135.8, "note": "By ωB97M-V, with the thermal terms, it lies under a neighbouring minimum, and so is no barrier from that side.", "centre": "Si2", "centre's_charge": 1.71, "centre's_neighbours": [{"atoms": "Si2–N5", "group": "NH(Si), which leaves", "length_ang": 1.773, "bond_order": 0.72, "charge": -1.14, "hydrogen_bonds_accepted": 1}, {"atoms": "Si2–C1", "group": "CH₃", "length_ang": 1.873, "bond_order": 0.79, "charge": -0.92, "angle_from_the_leaving_atom": 118}, {"atoms": "Si2–N3", "group": "NH₃", "length_ang": 2.049, "bond_order": 0.4, "charge": -0.77, "hydrogen_bonds_accepted": 0, "angle_from_the_leaving_atom": 88}, {"atoms": "Si2–N4", "group": "NH₂", "length_ang": 1.767, "bond_order": 0.74, "charge": -0.97, "hydrogen_bonds_accepted": 1, "angle_from_the_leaving_atom": 121}, {"atoms": "Si2–F7", "group": "F", "length_ang": 1.734, "bond_order": 0.47, "charge": -0.64, "hydrogen_bonds_accepted": 0, "angle_from_the_leaving_atom": 89}], "other_changing_bonds": [{"atoms": "O9–H26", "length_ang": 1.18, "bond_order": 0.45}, {"atoms": "O11–H26", "length_ang": 1.244, "bond_order": 0.39}, {"atoms": "O11–H29", "length_ang": 1.029, "bond_order": 0.67}]}, {"point": "intermediate 2", "what": "an adduct", "molecules": "Si₂CH₁₂N₃F + Cl⁻ + H₃O⁺ + 2 H₂O", "free_energy_at_25_C_kJ_per_mol": {"ωB97M-V": -49.9, "PBE0-D3(BJ)": -51.0, "r²SCAN-D4": -53.2, "LC-ωPBE-D3(BJ)": -49.9, "ωB97M-V in C-PCM": -50.3}, "energy_without_thermal_terms_by_ωB97M-V_kJ_per_mol": -136.0, "centre": "Si2", "centre's_charge": 1.71, "centre's_neighbours": [{"atoms": "Si2–N5", "group": "NH(Si), which leaves", "length_ang": 1.781, "bond_order": 0.7, "charge": -1.14, "hydrogen_bonds_accepted": 1}, {"atoms": "Si2–C1", "group": "CH₃", "length_ang": 1.872, "bond_order": 0.79, "charge": -0.92, "angle_from_the_leaving_atom": 117}, {"atoms": "Si2–N3", "group": "NH₃", "length_ang": 2.048, "bond_order": 0.4, "charge": -0.77, "hydrogen_bonds_accepted": 0, "angle_from_the_leaving_atom": 87}, {"atoms": "Si2–N4", "group": "NH₂", "length_ang": 1.762, "bond_order": 0.76, "charge": -0.98, "hydrogen_bonds_accepted": 1, "angle_from_the_leaving_atom": 121}, {"atoms": "Si2–F7", "group": "F", "length_ang": 1.733, "bond_order": 0.47, "charge": -0.64, "hydrogen_bonds_accepted": 0, "angle_from_the_leaving_atom": 90}]}, {"point": "saddle 3", "what": "Between the two ends of its descents, H18 moves from O9 to N5.", "unstable_mode_per_cm": "692i", "that_mode_mostly_changes": ["N5–H18", "O9–H18"], "free_energy_at_25_C_kJ_per_mol": {"ωB97M-V": -52.6, "PBE0-D3(BJ)": -55.0, "r²SCAN-D4": -57.6, "LC-ωPBE-D3(BJ)": -54.1, "ωB97M-V in C-PCM": -55.0}, "energy_without_thermal_terms_by_ωB97M-V_kJ_per_mol": -133.6, "note": "By ωB97M-V, with the thermal terms, it lies under a neighbouring minimum, and so is no barrier from that side.", "centre": "Si2", "centre's_charge": 1.71, "centre's_neighbours": [{"atoms": "Si2–N5", "group": "NH(Si), which leaves", "length_ang": 1.805, "bond_order": 0.65, "charge": -1.08, "hydrogen_bonds_accepted": 1}, {"atoms": "Si2–C1", "group": "CH₃", "length_ang": 1.869, "bond_order": 0.8, "charge": -0.92, "angle_from_the_leaving_atom": 115}, {"atoms": "Si2–N3", "group": "NH₃", "length_ang": 2.039, "bond_order": 0.4, "charge": -0.77, "hydrogen_bonds_accepted": 0, "angle_from_the_leaving_atom": 87}, {"atoms": "Si2–N4", "group": "NH₂", "length_ang": 1.753, "bond_order": 0.78, "charge": -0.99, "hydrogen_bonds_accepted": 1, "angle_from_the_leaving_atom": 121}, {"atoms": "Si2–F7", "group": "F", "length_ang": 1.729, "bond_order": 0.47, "charge": -0.64, "hydrogen_bonds_accepted": 0, "angle_from_the_leaving_atom": 90}], "other_changing_bonds": [{"atoms": "N5–H18", "length_ang": 1.38, "bond_order": 0.35}, {"atoms": "O9–H18", "length_ang": 1.155, "bond_order": 0.48}]}, {"point": "intermediate 3", "what": "an adduct", "molecules": "Si₂CH₁₃N₃F⁺ + Cl⁻ + 3 H₂O", "free_energy_at_25_C_kJ_per_mol": {"ωB97M-V": -89.3, "PBE0-D3(BJ)": -79.6, "r²SCAN-D4": -80.5, "LC-ωPBE-D3(BJ)": -86.8, "ωB97M-V in C-PCM": -85.3}, "energy_without_thermal_terms_by_ωB97M-V_kJ_per_mol": -170.3, "centre": "Si2", "centre's_charge": 1.72, "centre's_neighbours": [{"atoms": "Si2–N5", "group": "NH₂(Si), which leaves", "length_ang": 1.965, "bond_order": 0.46, "charge": -0.95, "hydrogen_bonds_accepted": 0}, {"atoms": "Si2–C1", "group": "CH₃", "length_ang": 1.865, "bond_order": 0.81, "charge": -0.92, "angle_from_the_leaving_atom": 95}, {"atoms": "Si2–N3", "group": "NH₃", "length_ang": 1.999, "bond_order": 0.43, "charge": -0.76, "hydrogen_bonds_accepted": 0, "angle_from_the_leaving_atom": 172}, {"atoms": "Si2–N4", "group": "NH₂", "length_ang": 1.721, "bond_order": 0.84, "charge": -1.0, "hydrogen_bonds_accepted": 1, "angle_from_the_leaving_atom": 91}, {"atoms": "Si2–F7", "group": "F", "length_ang": 1.655, "bond_order": 0.57, "charge": -0.59, "hydrogen_bonds_accepted": 0, "angle_from_the_leaving_atom": 87}]}, {"point": "held point 1", "what": "No lower saddle was found for this part, in which Si2–N5 breaks. In its place this is the structure relaxed with Si2–N5 held apart, from which DFT falls to the bonded side when it's let go.", "force_left_on_that_bond_eV_per_ang": 0.11, "free_energy_at_25_C_kJ_per_mol": {"ωB97M-V": -76.1, "PBE0-D3(BJ)": -68.1, "r²SCAN-D4": -68.5, "LC-ωPBE-D3(BJ)": -69.7, "ωB97M-V in C-PCM": -74.0}, "energy_without_thermal_terms_by_ωB97M-V_kJ_per_mol": -136.5, "centre": "Si2", "centre's_charge": 1.84, "centre's_neighbours": [{"atoms": "Si2–N5", "group": "NH₂(Si), which leaves", "length_ang": 3.416, "bond_order": 0, "charge": -1.04, "hydrogen_bonds_accepted": 0}, {"atoms": "Si2–C1", "group": "CH₃", "length_ang": 1.83, "bond_order": 0.85, "charge": -0.93, "angle_from_the_leaving_atom": 81}, {"atoms": "Si2–N3", "group": "NH₃", "length_ang": 1.822, "bond_order": 0.6, "charge": -0.81, "hydrogen_bonds_accepted": 0, "angle_from_the_leaving_atom": 68}, {"atoms": "Si2–N4", "group": "NH₂", "length_ang": 1.702, "bond_order": 0.84, "charge": -1.02, "hydrogen_bonds_accepted": 1, "angle_from_the_leaving_atom": 74}, {"atoms": "Si2–F7", "group": "F", "length_ang": 1.618, "bond_order": 0.64, "charge": -0.58, "hydrogen_bonds_accepted": 0, "angle_from_the_leaving_atom": 168}]}, {"point": "the products' complex", "molecules": "SiCH₁₀N₂OF⁺ + SiH₅N + Cl⁻ + 2 H₂O", "free_energy_at_25_C_kJ_per_mol": {"ωB97M-V": -143.4, "PBE0-D3(BJ)": -132.1, "r²SCAN-D4": -141.8, "LC-ωPBE-D3(BJ)": -137.0, "ωB97M-V in C-PCM": -144.7}, "energy_without_thermal_terms_by_ωB97M-V_kJ_per_mol": -227.3, "centre": "Si2", "centre's_charge": 1.79, "centre's_neighbours": [{"atoms": "Si2–N5", "group": "NH₂(Si), which leaves", "length_ang": 5.67, "bond_order": 0, "charge": -1.01, "hydrogen_bonds_accepted": 1}, {"atoms": "Si2–C1", "group": "CH₃", "length_ang": 1.86, "bond_order": 0.81, "charge": -0.93}, {"atoms": "Si2–N3", "group": "NH₃", "length_ang": 1.967, "bond_order": 0.46, "charge": -0.77, "hydrogen_bonds_accepted": 0}, {"atoms": "Si2–N4", "group": "NH₃", "length_ang": 1.971, "bond_order": 0.44, "charge": -0.76, "hydrogen_bonds_accepted": 0}, {"atoms": "Si2–F7", "group": "F", "length_ang": 1.648, "bond_order": 0.58, "charge": -0.6, "hydrogen_bonds_accepted": 0}, {"atoms": "Si2–O10", "group": "OH", "length_ang": 1.646, "bond_order": 0.77, "charge": -0.91, "hydrogen_bonds_accepted": 1}]}], "another_path": {"mechanism": "associative: the centre takes a new group, and the bond breaks afterwards", "points": ["the reactants' complex", {"point": "saddle 4", "what": "Between the two ends of its descents, Si2–O9 forms.", "unstable_mode_per_cm": "84i", "that_mode_mostly_changes": ["Si2–O9"], "free_energy_at_25_C_kJ_per_mol": {"ωB97M-V": -22.2, "PBE0-D3(BJ)": -16.6, "r²SCAN-D4": -15.7, "LC-ωPBE-D3(BJ)": -22.8, "ωB97M-V in C-PCM": -23.4}, "energy_without_thermal_terms_by_ωB97M-V_kJ_per_mol": -108.2, "centre": "Si2", "centre's_charge": 1.67, "centre's_neighbours": [{"atoms": "Si2–N5", "group": "NH(Si), which leaves", "length_ang": 1.697, "bond_order": 0.88, "charge": -1.16, "hydrogen_bonds_accepted": 0}, {"atoms": "Si2–C1", "group": "CH₃", "length_ang": 1.846, "bond_order": 0.87, "charge": -0.89, "angle_from_the_leaving_atom": 122}, {"atoms": "Si2–N3", "group": "NH₃", "length_ang": 1.865, "bond_order": 0.57, "charge": -0.78, "hydrogen_bonds_accepted": 0, "angle_from_the_leaving_atom": 103}, {"atoms": "Si2–N4", "group": "NH₃", "length_ang": 1.829, "bond_order": 0.61, "charge": -0.8, "hydrogen_bonds_accepted": 0, "angle_from_the_leaving_atom": 114}, {"atoms": "Si2–O9", "group": "OH₂", "length_ang": 2.395, "bond_order": 0.18, "charge": -0.76, "hydrogen_bonds_accepted": 0, "angle_from_the_leaving_atom": 85}]}, {"point": "intermediate 4", "what": "an adduct", "molecules": "Si₂CH₁₅N₃O²⁺ + F⁻ + Cl⁻ + 2 H₂O", "free_energy_at_25_C_kJ_per_mol": {"ωB97M-V": -33.6, "PBE0-D3(BJ)": -32.0, "r²SCAN-D4": -34.8, "LC-ωPBE-D3(BJ)": -37.5, "ωB97M-V in C-PCM": -32.7}, "energy_without_thermal_terms_by_ωB97M-V_kJ_per_mol": -127.2, "centre": "Si2", "centre's_charge": 1.67, "centre's_neighbours": [{"atoms": "Si2–N5", "group": "NH(Si), which leaves", "length_ang": 1.716, "bond_order": 0.85, "charge": -1.16, "hydrogen_bonds_accepted": 0}, {"atoms": "Si2–C1", "group": "CH₃", "length_ang": 1.859, "bond_order": 0.84, "charge": -0.91, "angle_from_the_leaving_atom": 126}, {"atoms": "Si2–N3", "group": "NH₃", "length_ang": 1.85, "bond_order": 0.59, "charge": -0.81, "hydrogen_bonds_accepted": 0, "angle_from_the_leaving_atom": 118}, {"atoms": "Si2–N4", "group": "NH₃", "length_ang": 1.997, "bond_order": 0.45, "charge": -0.77, "hydrogen_bonds_accepted": 0, "angle_from_the_leaving_atom": 90}, {"atoms": "Si2–O10", "group": "OH₂", "length_ang": 1.886, "bond_order": 0.43, "charge": -0.71, "hydrogen_bonds_accepted": 0, "angle_from_the_leaving_atom": 89}]}, {"point": "saddle 5", "what": "Between the two ends of its descents, H27 moves from O11 to F7 and H30 moves from O10 to O11.", "unstable_mode_per_cm": "707i", "that_mode_mostly_changes": ["O11–H30", "O10–H30"], "free_energy_at_25_C_kJ_per_mol": {"ωB97M-V": -38.5, "PBE0-D3(BJ)": -39.6, "r²SCAN-D4": -44.6, "LC-ωPBE-D3(BJ)": -44.0, "ωB97M-V in C-PCM": -39.8}, "energy_without_thermal_terms_by_ωB97M-V_kJ_per_mol": -122.7, "note": "By ωB97M-V, with the thermal terms, it lies under a neighbouring minimum, and so is no barrier from that side.", "centre": "Si2", "centre's_charge": 1.67, "centre's_neighbours": [{"atoms": "Si2–N5", "group": "NH(Si), which leaves", "length_ang": 1.719, "bond_order": 0.84, "charge": -1.16, "hydrogen_bonds_accepted": 0}, {"atoms": "Si2–C1", "group": "CH₃", "length_ang": 1.863, "bond_order": 0.83, "charge": -0.91, "angle_from_the_leaving_atom": 127}, {"atoms": "Si2–N3", "group": "NH₃", "length_ang": 1.869, "bond_order": 0.57, "charge": -0.79, "hydrogen_bonds_accepted": 0, "angle_from_the_leaving_atom": 118}, {"atoms": "Si2–N4", "group": "NH₃", "length_ang": 2.034, "bond_order": 0.42, "charge": -0.77, "hydrogen_bonds_accepted": 0, "angle_from_the_leaving_atom": 89}, {"atoms": "Si2–O10", "group": "OH₂", "length_ang": 1.815, "bond_order": 0.5, "charge": -0.78, "hydrogen_bonds_accepted": 0, "angle_from_the_leaving_atom": 90}], "other_changing_bonds": [{"atoms": "F7–H27", "length_ang": 1.397, "bond_order": 0.22}, {"atoms": "O10–H30", "length_ang": 1.191, "bond_order": 0.44}, {"atoms": "O11–H27", "length_ang": 1.05, "bond_order": 0.62}, {"atoms": "O11–H30", "length_ang": 1.238, "bond_order": 0.4}]}, {"point": "intermediate 5", "what": "an adduct", "molecules": "Si₂CH₁₄N₃O⁺ + HF + Cl⁻ + 2 H₂O", "free_energy_at_25_C_kJ_per_mol": {"ωB97M-V": -81.8, "PBE0-D3(BJ)": -76.7, "r²SCAN-D4": -76.9, "LC-ωPBE-D3(BJ)": -82.8, "ωB97M-V in C-PCM": -85.8}, "energy_without_thermal_terms_by_ωB97M-V_kJ_per_mol": -165.9, "centre": "Si2", "centre's_charge": 1.68, "centre's_neighbours": [{"atoms": "Si2–N5", "group": "NH(Si), which leaves", "length_ang": 1.733, "bond_order": 0.8, "charge": -1.17, "hydrogen_bonds_accepted": 0}, {"atoms": "Si2–C1", "group": "CH₃", "length_ang": 1.873, "bond_order": 0.8, "charge": -0.91, "angle_from_the_leaving_atom": 121}, {"atoms": "Si2–N3", "group": "NH₃", "length_ang": 2.017, "bond_order": 0.42, "charge": -0.77, "hydrogen_bonds_accepted": 0, "angle_from_the_leaving_atom": 92}, {"atoms": "Si2–N4", "group": "NH₃", "length_ang": 2.0, "bond_order": 0.43, "charge": -0.76, "hydrogen_bonds_accepted": 0, "angle_from_the_leaving_atom": 91}, {"atoms": "Si2–O9", "group": "OH", "length_ang": 1.674, "bond_order": 0.71, "charge": -0.9, "hydrogen_bonds_accepted": 1, "angle_from_the_leaving_atom": 120}]}, {"point": "saddle 6", "what": "Between the two ends of its descents, H19 moves from O11 to N5 and H26 moves from F7 to O11.", "unstable_mode_per_cm": "1018i", "that_mode_mostly_changes": ["N5–H19", "O11–H19"], "free_energy_at_25_C_kJ_per_mol": {"ωB97M-V": -51.0, "PBE0-D3(BJ)": -57.2, "r²SCAN-D4": -60.2, "LC-ωPBE-D3(BJ)": -58.9, "ωB97M-V in C-PCM": -50.8}, "energy_without_thermal_terms_by_ωB97M-V_kJ_per_mol": -134.3, "centre": "Si2", "centre's_charge": 1.68, "centre's_neighbours": [{"atoms": "Si2–N5", "group": "NH(Si), which leaves", "length_ang": 1.807, "bond_order": 0.64, "charge": -1.06, "hydrogen_bonds_accepted": 1}, {"atoms": "Si2–C1", "group": "CH₃", "length_ang": 1.868, "bond_order": 0.83, "charge": -0.91, "angle_from_the_leaving_atom": 120}, {"atoms": "Si2–N3", "group": "NH₃", "length_ang": 2.015, "bond_order": 0.43, "charge": -0.77, "hydrogen_bonds_accepted": 0, "angle_from_the_leaving_atom": 90}, {"atoms": "Si2–N4", "group": "NH₃", "length_ang": 1.987, "bond_order": 0.44, "charge": -0.77, "hydrogen_bonds_accepted": 0, "angle_from_the_leaving_atom": 91}, {"atoms": "Si2–O10", "group": "OH", "length_ang": 1.65, "bond_order": 0.79, "charge": -0.93, "hydrogen_bonds_accepted": 0, "angle_from_the_leaving_atom": 114}], "other_changing_bonds": [{"atoms": "N5–H19", "length_ang": 1.294, "bond_order": 0.43}, {"atoms": "F7–H26", "length_ang": 1.462, "bond_order": 0.19}, {"atoms": "O11–H19", "length_ang": 1.231, "bond_order": 0.41}, {"atoms": "O11–H26", "length_ang": 1.029, "bond_order": 0.65}]}, {"point": "intermediate 6", "what": "an adduct", "molecules": "Si₂CH₁₅N₃O²⁺ + F⁻ + Cl⁻ + 2 H₂O", "free_energy_at_25_C_kJ_per_mol": {"ωB97M-V": -63.5, "PBE0-D3(BJ)": -62.8, "r²SCAN-D4": -63.5, "LC-ωPBE-D3(BJ)": -69.6, "ωB97M-V in C-PCM": -57.6}, "energy_without_thermal_terms_by_ωB97M-V_kJ_per_mol": -153.5, "centre": "Si2", "centre's_charge": 1.69, "centre's_neighbours": [{"atoms": "Si2–N5", "group": "NH₂(Si), which leaves", "length_ang": 1.855, "bond_order": 0.58, "charge": -0.96, "hydrogen_bonds_accepted": 0}, {"atoms": "Si2–C1", "group": "CH₃", "length_ang": 1.862, "bond_order": 0.85, "charge": -0.9, "angle_from_the_leaving_atom": 121}, {"atoms": "Si2–N3", "group": "NH₃", "length_ang": 2.015, "bond_order": 0.43, "charge": -0.76, "hydrogen_bonds_accepted": 0, "angle_from_the_leaving_atom": 87}, {"atoms": "Si2–N4", "group": "NH₃", "length_ang": 1.981, "bond_order": 0.45, "charge": -0.77, "hydrogen_bonds_accepted": 0, "angle_from_the_leaving_atom": 89}, {"atoms": "Si2–O10", "group": "OH", "length_ang": 1.628, "bond_order": 0.83, "charge": -0.94, "hydrogen_bonds_accepted": 0, "angle_from_the_leaving_atom": 114}]}, {"point": "saddle 7", "what": "Between the two ends of its descents, Si2–F7 forms.", "unstable_mode_per_cm": "129i", "that_mode_mostly_changes": ["Si2–F7"], "free_energy_at_25_C_kJ_per_mol": {"ωB97M-V": -39.3, "PBE0-D3(BJ)": -29.2, "r²SCAN-D4": -33.8, "LC-ωPBE-D3(BJ)": -41.9, "ωB97M-V in C-PCM": -29.6}, "energy_without_thermal_terms_by_ωB97M-V_kJ_per_mol": -135.4, "centre": "Si2", "centre's_charge": 1.67, "centre's_neighbours": [{"atoms": "Si2–N5", "group": "NH₂(Si), which leaves", "length_ang": 1.895, "bond_order": 0.56, "charge": -0.93, "hydrogen_bonds_accepted": 0}, {"atoms": "Si2–C1", "group": "CH₃", "length_ang": 1.86, "bond_order": 0.84, "charge": -0.91, "angle_from_the_leaving_atom": 107}, {"atoms": "Si2–N3", "group": "NH₃", "length_ang": 1.967, "bond_order": 0.47, "charge": -0.75, "hydrogen_bonds_accepted": 0, "angle_from_the_leaving_atom": 86}, {"atoms": "Si2–N4", "group": "NH₃", "length_ang": 1.954, "bond_order": 0.48, "charge": -0.76, "hydrogen_bonds_accepted": 0, "angle_from_the_leaving_atom": 88}, {"atoms": "Si2–F7", "group": "F", "length_ang": 2.636, "bond_order": 0.09, "charge": -0.71, "hydrogen_bonds_accepted": 2, "angle_from_the_leaving_atom": 74}, {"atoms": "Si2–O10", "group": "OH", "length_ang": 1.675, "bond_order": 0.73, "charge": -0.93, "hydrogen_bonds_accepted": 0, "angle_from_the_leaving_atom": 143}]}, {"point": "intermediate 7", "what": "an adduct", "molecules": "Si₂CH₁₅N₃OF⁺ + Cl⁻ + 2 H₂O", "free_energy_at_25_C_kJ_per_mol": {"ωB97M-V": -118.2, "PBE0-D3(BJ)": -103.9, "r²SCAN-D4": -110.5, "LC-ωPBE-D3(BJ)": -116.0, "ωB97M-V in C-PCM": -119.4}, "energy_without_thermal_terms_by_ωB97M-V_kJ_per_mol": -216.7, "centre": "Si2", "centre's_charge": 1.7, "centre's_neighbours": [{"atoms": "Si2–N5", "group": "NH₂(Si), which leaves", "length_ang": 1.977, "bond_order": 0.45, "charge": -0.93, "hydrogen_bonds_accepted": 0}, {"atoms": "Si2–C1", "group": "CH₃", "length_ang": 1.908, "bond_order": 0.76, "charge": -0.9, "angle_from_the_leaving_atom": 94}, {"atoms": "Si2–N3", "group": "NH₃", "length_ang": 1.981, "bond_order": 0.45, "charge": -0.75, "hydrogen_bonds_accepted": 0, "angle_from_the_leaving_atom": 89}, {"atoms": "Si2–N4", "group": "NH₃", "length_ang": 1.99, "bond_order": 0.44, "charge": -0.75, "hydrogen_bonds_accepted": 0, "angle_from_the_leaving_atom": 172}, {"atoms": "Si2–F7", "group": "F", "length_ang": 1.728, "bond_order": 0.47, "charge": -0.64, "hydrogen_bonds_accepted": 0, "angle_from_the_leaving_atom": 87}, {"atoms": "Si2–O10", "group": "OH", "length_ang": 1.75, "bond_order": 0.59, "charge": -0.9, "hydrogen_bonds_accepted": 1, "angle_from_the_leaving_atom": 93}]}, {"point": "saddle 8", "what": "Between the two ends of its descents, Si2–N5 breaks.", "unstable_mode_per_cm": "88i", "that_mode_mostly_changes": ["Si2–N5"], "free_energy_at_25_C_kJ_per_mol": {"ωB97M-V": -106.3, "PBE0-D3(BJ)": -90.1, "r²SCAN-D4": -98.1, "LC-ωPBE-D3(BJ)": -98.5, "ωB97M-V in C-PCM": -112.1}, "energy_without_thermal_terms_by_ωB97M-V_kJ_per_mol": -195.1, "centre": "Si2", "centre's_charge": 1.75, "centre's_neighbours": [{"atoms": "Si2–N5", "group": "NH₂(Si), which leaves", "length_ang": 2.694, "bond_order": 0.13, "charge": -1.0, "hydrogen_bonds_accepted": 0}, {"atoms": "Si2–C1", "group": "CH₃", "length_ang": 1.873, "bond_order": 0.79, "charge": -0.91, "angle_from_the_leaving_atom": 177}, {"atoms": "Si2–N3", "group": "NH₃", "length_ang": 1.948, "bond_order": 0.49, "charge": -0.75, "hydrogen_bonds_accepted": 0, "angle_from_the_leaving_atom": 80}, {"atoms": "Si2–N4", "group": "NH₃", "length_ang": 1.935, "bond_order": 0.49, "charge": -0.75, "hydrogen_bonds_accepted": 0, "angle_from_the_leaving_atom": 84}, {"atoms": "Si2–F7", "group": "F", "length_ang": 1.682, "bond_order": 0.53, "charge": -0.61, "hydrogen_bonds_accepted": 0, "angle_from_the_leaving_atom": 75}, {"atoms": "Si2–O10", "group": "OH", "length_ang": 1.696, "bond_order": 0.68, "charge": -0.89, "hydrogen_bonds_accepted": 1, "angle_from_the_leaving_atom": 78}]}, "the products' complex"]}, "net_reaction": {"about": "That bond's reaction with the neutral reagent, between separate molecules in the continuum with no explicit water, each at 1 mol/L but for water, which is pure. Against eight measured equilibria, ωB97M-V's net reactions are 28 kJ/mol (109%) too favourable for the four in which HF replaces a borate's OH, and 6 (47%) off on average for the rest. Against the NBS tables (Wagman et al., J. Phys. Chem. Ref. Data 11, Suppl. 2, 1982), ωB97M-V in SMD hydrates a lone HF 14 kJ/mol (43%) too weakly, and a water 4 kJ/mol (16%) too strongly, which by itself makes the side with HF too high.", "smiles": "C[Si](N)(N)N[SiH3] + F >> C[Si](N)(N)F + N[SiH3]", "free_energy_at_25_C_kJ_per_mol": {"ωB97M-V": -87.0, "PBE0-D3(BJ)": -81.7, "r²SCAN-D4": -90.6, "LC-ωPBE-D3(BJ)": -82.3, "CCSD(T)": -84.4, "ωB97M-V in C-PCM": -87.7}, "energy_without_thermal_terms_by_ωB97M-V_kJ_per_mol": -80.1}, "other_saddles_or_held_points": {"about": "These are the structures' own B3LYP-D4 energies, with no thermal terms, above the reactants' complex. None is on the paths above.", "list": [{"between": ["intermediate 1", "an adduct"], "is_a_saddle": true, "energy_kJ_per_mol": 2.0, "changing_bonds_ang": ["Si–O 2.52"]}, {"between": ["intermediate 3", "intermediate 1"], "is_a_saddle": true, "energy_kJ_per_mol": 20.0, "changing_bonds_ang": ["N–H 1.48", "O–H 1.10", "O–H 1.07", "O–H 1.41"]}, {"between": ["intermediate 7", "an adduct"], "is_a_saddle": true, "energy_kJ_per_mol": 23.3, "changing_bonds_ang": ["O–H 1.09", "O–H 1.41", "O–H 1.07", "O–H 1.38"]}, {"between": ["intermediate 7", "an adduct"], "is_a_saddle": true, "energy_kJ_per_mol": 23.6, "changing_bonds_ang": ["N–H 1.27", "O–H 1.50", "O–H 1.25", "O–H 1.04"]}, {"between": ["an adduct", "an adduct"], "is_a_saddle": true, "energy_kJ_per_mol": 27.4, "changing_bonds_ang": ["N–H 1.22", "O–H 1.31"]}, {"between": ["the reactants' complex", "intermediate 5"], "is_a_saddle": true, "energy_kJ_per_mol": 36.5, "changing_bonds_ang": ["Si–O 2.93"]}]}, "starts_in_the_search": 10294, "series": ["Si–NHSiH₃, with NH₂ or CH₃ on the centre, in which what changes is the number of CH₃ groups on the centre", "Si(CH₃)(NH₂)₂–NHSiH₃ with each etchant"], "structures_ang": {"the separate cluster": ["C -0.803 -0.212 -2.099", "Si 0.226 -0.008 -0.558", "N 0.788 1.567 -0.137", "N 1.670 -0.920 -0.812", "N -0.777 -0.439 0.795", "Si -0.579 0.009 2.448", "H -1.707 0.415 -2.049", "H -0.234 0.074 -2.998", "H -1.126 -1.260 -2.221", "H 0.125 2.284 0.151", "H 1.556 1.983 -0.659", "H 1.611 -1.806 -1.311", "H 2.357 -0.991 -0.062", "H -1.529 -1.103 0.607", "H 0.823 -0.178 2.911", "H -0.931 1.430 2.718", "H -1.470 -0.845 3.276"], "the reactants' complex": ["C 0.355 2.097 1.590", "Si -0.387 0.937 0.388", "N -0.674 -0.686 1.138", "N 0.879 0.498 -0.842", "N -1.817 1.400 -0.375", "Si -2.577 2.954 -0.570", "F 1.456 -2.105 1.528", "Cl -2.765 -1.736 -1.056", "O 0.141 -1.767 -2.264", "O 1.489 -3.530 -0.649", "O 3.138 -0.360 0.604", "H 1.250 1.641 2.042", "H 0.655 3.031 1.090", "H -0.363 2.340 2.389", "H 0.215 -1.278 1.313", "H -1.316 -1.245 0.526", "H 1.796 0.241 -0.390", "H -0.804 -1.840 -1.997", "H -2.320 0.607 -0.805", "H -1.755 3.948 0.155", "H -3.953 2.932 -0.015", "H -2.661 3.328 -2.004", "H 0.604 -2.456 -1.724", "H 1.066 1.280 -1.484", "H -1.154 -0.600 2.043", "H 3.811 -0.804 0.067", "H 1.472 -3.040 0.220", "H 1.024 -4.364 -0.483", "H 0.601 -0.333 -1.443", "H 2.593 -1.091 1.006"], "saddle 1": ["C 0.893 2.182 0.890", "Si -0.061 1.071 -0.205", "N -1.046 2.144 -1.345", "N 1.025 0.339 -1.473", "N -1.246 0.054 0.418", "Si -1.311 -0.780 1.945", "F 1.487 -0.919 0.748", "Cl -3.078 -0.052 -2.373", "O -0.382 -1.679 -2.784", "O 0.573 -2.993 -0.552", "O 2.614 -0.616 3.056", "H 0.204 2.859 1.419", "H 1.471 1.612 1.629", "H 1.588 2.790 0.289", "H -1.741 1.557 -1.875", "H -0.489 2.669 -2.033", "H 1.707 -0.221 -0.927", "H -1.291 -1.327 -2.658", "H -2.018 -0.146 -0.235", "H -2.714 -0.706 2.429", "H -0.426 -0.093 2.910", "H -0.950 -2.214 1.857", "H -0.192 -2.244 -1.996", "H 1.529 1.017 -2.059", "H -1.599 2.840 -0.826", "H 1.899 -0.363 3.657", "H 0.911 -2.235 0.002", "H -0.045 -3.469 0.023", "H 0.526 -0.346 -2.103", "H 2.165 -0.733 2.172"], "intermediate 1": ["C 1.191 2.389 1.267", "Si 0.694 0.599 1.106", "N 0.916 0.696 -0.884", "N -1.124 0.369 0.747", "N 1.726 -0.782 1.132", "Si 2.086 -1.772 2.508", "F 0.318 0.365 2.774", "Cl -1.996 -2.533 -0.337", "O 0.581 -1.990 -2.034", "O -2.735 -0.561 -2.682", "O -1.814 1.806 -1.654", "H 0.417 3.031 0.815", "H 2.131 2.587 0.726", "H 1.318 2.693 2.316", "H 0.289 1.381 -1.322", "H 0.755 -0.209 -1.364", "H -1.353 -0.609 0.458", "H -1.475 0.976 -0.023", "H 2.164 -1.086 0.265", "H 2.722 -1.019 3.619", "H 0.897 -2.473 3.057", "H 3.049 -2.804 2.043", "H 0.299 -2.000 -2.961", "H -2.215 1.008 -2.081", "H -1.693 0.560 1.578", "H -0.225 -2.247 -1.527", "H -2.579 -1.213 -1.958", "H -3.688 -0.605 -2.855", "H -2.525 2.462 -1.609", "H 1.871 0.982 -1.122"], "saddle 2": ["C 0.388 2.649 1.750", "Si 0.684 1.047 0.823", "N -0.728 1.603 -0.554", "N 1.816 0.997 -0.533", "N -0.338 -0.345 1.224", "Si -0.187 -1.153 2.768", "F 1.901 0.419 1.885", "Cl -1.142 0.046 -3.572", "O 0.082 -2.400 -0.596", "O -2.217 -2.353 -1.895", "O 1.368 -1.087 -2.168", "H 0.992 2.714 2.666", "H 0.634 3.516 1.114", "H -0.674 2.742 2.031", "H -0.838 0.968 -1.362", "H -0.507 2.521 -0.953", "H 2.795 0.966 -0.247", "H -0.816 -2.491 -1.044", "H -1.314 -0.268 0.933", "H -1.439 -1.933 2.955", "H -0.051 -0.225 3.919", "H 0.951 -2.101 2.782", "H -0.052 -1.690 0.108", "H 1.717 1.738 -1.229", "H -1.657 1.702 -0.133", "H 0.744 -1.829 -1.389", "H -2.396 -3.113 -2.471", "H -1.968 -1.616 -2.507", "H 1.600 -0.295 -1.552", "H 0.651 -0.728 -2.756"], "intermediate 2": ["C 0.633 2.313 1.785", "Si 0.875 0.937 0.538", "N -0.965 1.345 -0.263", "N 1.511 1.253 -1.074", "N 0.234 -0.665 0.977", "Si 1.097 -1.718 2.078", "F 2.452 0.447 1.066", "Cl -3.097 -0.412 1.535", "O -0.311 -2.085 -1.208", "O 1.132 -0.805 -2.857", "O -2.835 -1.601 -1.304", "H 1.457 2.363 2.512", "H 0.565 3.288 1.276", "H -0.309 2.169 2.341", "H -1.073 2.337 -0.491", "H -1.738 1.091 0.372", "H 2.518 1.415 -1.099", "H -0.044 -1.555 -0.353", "H -0.771 -0.647 1.209", "H 0.144 -2.797 2.453", "H 1.541 -1.055 3.329", "H 2.264 -2.345 1.416", "H 0.212 -1.623 -1.972", "H 1.057 1.988 -1.616", "H -1.135 0.824 -1.129", "H -1.314 -1.900 -1.327", "H 1.299 -0.030 -2.228", "H 0.667 -0.426 -3.619", "H -3.071 -0.904 -1.937", "H -2.995 -1.203 -0.407"], "saddle 3": ["C 0.607 2.267 1.807", "Si 0.882 0.949 0.509", "N -0.939 1.373 -0.307", "N 1.546 1.278 -1.079", "N 0.209 -0.680 0.902", "Si 1.063 -1.731 2.038", "F 2.435 0.427 1.060", "Cl -3.030 -0.323 1.582", "O -0.281 -2.070 -1.159", "O 1.172 -0.792 -2.899", "O -2.877 -1.665 -1.220", "H 1.449 2.339 2.510", "H 0.465 3.253 1.334", "H -0.307 2.050 2.384", "H -1.031 2.367 -0.535", "H -1.719 1.131 0.324", "H 2.555 1.425 -1.097", "H -0.012 -1.431 -0.235", "H -0.784 -0.608 1.192", "H 0.103 -2.809 2.389", "H 1.457 -1.036 3.285", "H 2.241 -2.343 1.388", "H 0.208 -1.638 -1.934", "H 1.100 2.004 -1.640", "H -1.109 0.856 -1.175", "H -1.272 -1.926 -1.286", "H 1.336 -0.026 -2.269", "H 0.709 -0.405 -3.658", "H -3.169 -1.009 -1.872", "H -3.004 -1.226 -0.340"], "intermediate 3": ["C 0.583 -2.105 1.014", "Si 0.203 -1.191 -0.565", "N -0.516 -2.862 -1.395", "N -1.304 -0.411 -0.848", "N 1.020 0.503 0.003", "Si 2.811 0.588 0.113", "F 1.369 -1.268 -1.737", "Cl -0.206 1.601 2.826", "O -1.532 3.301 0.552", "O -2.535 -0.334 1.833", "O 0.074 2.728 -1.595", "H 0.816 -1.441 1.858", "H 1.446 -2.774 0.858", "H -0.272 -2.736 1.303", "H 0.169 -3.624 -1.348", "H -0.750 -2.746 -2.387", "H -1.364 0.603 -0.918", "H -1.122 2.813 1.307", "H 0.609 0.780 0.920", "H 3.159 1.680 1.048", "H 3.315 -0.704 0.618", "H 3.328 0.877 -1.239", "H -2.029 -0.844 -1.416", "H -1.362 -3.206 -0.929", "H -1.519 4.232 0.821", "H -1.861 0.251 2.242", "H -2.203 -0.436 0.914", "H 0.715 1.259 -0.649", "H -0.547 2.995 -0.871", "H -0.496 2.471 -2.335"], "held point 1": ["C -2.411 -1.243 -0.385", "Si -0.831 -1.810 0.346", "N -0.229 -0.544 1.510", "N 0.485 -2.309 -0.610", "N 0.312 0.985 -1.252", "Si 0.314 0.928 -2.975", "F -1.128 -3.061 1.328", "Cl 2.675 0.854 1.257", "O -1.616 1.863 1.399", "O 2.937 -2.341 0.987", "O 0.704 3.305 1.565", "H -2.241 -0.378 -1.042", "H -3.121 -0.952 0.406", "H -2.857 -2.056 -0.980", "H -0.820 0.332 1.499", "H -0.241 -0.892 2.479", "H 0.439 -3.254 -0.999", "H 1.200 1.042 -0.747", "H -0.375 1.581 -0.793", "H 0.848 2.138 -3.666", "H 1.150 -0.226 -3.395", "H -1.084 0.730 -3.430", "H -0.834 2.467 1.477", "H 0.817 -1.661 -1.325", "H 0.751 -0.217 1.341", "H -2.174 2.064 2.165", "H 2.994 -1.374 1.128", "H 2.120 -2.432 0.449", "H 1.372 2.587 1.471", "H 0.845 3.875 0.793"], "the products' complex": ["C -1.373 -2.459 -2.041", "Si -0.941 -0.722 -1.538", "N -2.480 -0.572 -0.323", "N 0.541 -0.574 -2.829", "N 1.936 1.199 2.954", "Si 3.236 0.567 1.979", "F -1.638 0.514 -2.378", "Cl -2.483 2.282 1.372", "O 0.304 2.560 -0.160", "O 0.146 -0.368 -0.355", "O -0.486 -0.020 2.203", "H -2.185 -2.427 -2.788", "H -0.525 -2.996 -2.491", "H -1.738 -3.043 -1.182", "H -2.558 0.362 0.123", "H -2.449 -1.255 0.442", "H 0.965 0.360 -2.827", "H 1.294 -1.238 -2.622", "H 1.734 2.194 2.826", "H 4.583 1.090 2.337", "H 3.252 -0.906 2.148", "H 2.956 0.919 0.568", "H 0.242 -0.757 -3.793", "H -3.362 -0.735 -0.820", "H -0.559 2.568 0.311", "H 0.472 1.608 -0.290", "H -0.125 -0.310 0.607", "H 2.010 1.023 3.959", "H 0.357 0.417 2.505", "H -1.127 0.720 2.102"], "saddle 4": ["C -0.997 -1.685 0.002", "Si -0.315 -0.047 -0.508", "N 1.343 -0.594 -1.163", "N 0.457 0.995 0.781", "N -0.950 0.840 -1.808", "Si -0.311 1.447 -3.309", "F 0.899 -0.567 2.846", "Cl 2.853 2.175 -0.967", "O -2.191 0.784 0.727", "O -1.671 -0.248 3.167", "O 2.283 -1.990 1.153", "H -0.526 -2.484 -0.591", "H -0.788 -1.877 1.064", "H -2.084 -1.726 -0.150", "H 1.806 -1.174 -0.423", "H 1.988 0.205 -1.353", "H -0.168 1.748 1.087", "H 1.320 1.457 0.412", "H -1.909 1.154 -1.639", "H -1.343 1.268 -4.361", "H 0.901 0.677 -3.662", "H 0.026 2.890 -3.240", "H 0.710 0.428 1.650", "H 1.284 -1.173 -2.008", "H -0.684 -0.402 3.124", "H -3.043 0.454 0.401", "H -2.111 0.425 1.656", "H -1.804 0.365 3.905", "H 1.802 -1.494 1.873", "H 3.224 -1.851 1.334"], "intermediate 4": ["C 0.009 -2.311 -0.054", "Si 0.523 -0.588 0.421", "N 1.240 0.430 -0.946", "N 2.384 -1.178 0.840", "N 0.385 0.125 1.976", "Si -1.022 0.742 2.791", "F 1.218 2.918 -0.270", "Cl -0.611 1.131 -3.679", "O -2.387 -0.858 -2.092", "O -1.162 0.136 -0.019", "O -1.235 2.563 -0.861", "H 0.275 -2.497 -1.109", "H 0.526 -3.066 0.557", "H -1.074 -2.461 0.052", "H 2.174 0.148 -1.260", "H 0.647 0.453 -1.798", "H 3.029 -0.409 1.061", "H 2.814 -1.706 0.072", "H 1.208 0.095 2.576", "H -1.530 2.004 2.200", "H -2.138 -0.235 2.819", "H -0.598 1.017 4.187", "H 2.393 -1.804 1.652", "H 1.313 1.473 -0.642", "H -1.873 -0.301 -2.731", "H -1.679 -0.345 -0.747", "H -0.294 2.835 -0.617", "H -2.137 -1.773 -2.295", "H -1.169 2.326 -1.813", "H -1.233 1.134 -0.273"], "saddle 5": ["C 0.027 -2.318 -0.089", "Si 0.484 -0.584 0.418", "N 1.269 0.436 -0.937", "N 2.375 -1.200 0.844", "N 0.392 0.103 1.991", "Si -0.997 0.785 2.782", "F 1.042 3.011 -0.270", "Cl -0.600 1.140 -3.650", "O -2.424 -0.869 -2.099", "O -1.120 0.153 -0.003", "O -1.258 2.430 -0.824", "H 0.357 -2.495 -1.127", "H 0.518 -3.070 0.547", "H -1.058 -2.485 -0.047", "H 2.216 0.163 -1.217", "H 0.702 0.447 -1.808", "H 3.023 -0.440 1.080", "H 2.806 -1.722 0.073", "H 1.206 0.029 2.598", "H -1.441 2.070 2.189", "H -2.159 -0.138 2.804", "H -0.581 1.045 4.185", "H 2.372 -1.837 1.648", "H 1.315 1.458 -0.644", "H -1.895 -0.309 -2.719", "H -1.654 -0.341 -0.688", "H -0.302 2.791 -0.582", "H -2.180 -1.782 -2.316", "H -1.207 2.243 -1.792", "H -1.227 1.288 -0.346"], "intermediate 5": ["C -1.257 -0.234 -1.499", "Si -0.211 0.700 -0.257", "N 1.372 -0.428 -0.795", "N -1.781 1.747 0.404", "N 0.605 2.165 -0.695", "Si 2.132 2.531 -1.423", "F -3.700 -2.292 0.522", "Cl 0.849 -3.591 0.226", "O -0.107 0.118 1.309", "O -1.550 -2.206 1.665", "O 1.995 -1.405 2.166", "H -0.777 -0.206 -2.490", "H -1.332 -1.293 -1.204", "H -2.277 0.161 -1.605", "H 2.247 -0.239 -0.293", "H 1.160 -1.425 -0.606", "H -2.230 2.310 -0.325", "H -2.502 1.116 0.769", "H 0.077 3.017 -0.505", "H 2.298 1.853 -2.737", "H 3.279 2.102 -0.578", "H 2.196 3.998 -1.617", "H -1.543 2.384 1.172", "H 1.586 -0.377 -1.796", "H -2.802 -2.253 0.976", "H 0.704 -0.356 1.618", "H -1.169 -1.296 1.623", "H -0.869 -2.755 1.201", "H 1.874 -1.629 3.102", "H 1.730 -2.218 1.673"], "saddle 6": ["C -0.577 1.235 2.541", "Si -0.607 0.157 1.016", "N 0.713 -1.123 1.841", "N -1.969 1.354 0.202", "N 0.547 0.486 -0.334", "Si 1.959 1.551 -0.127", "F -0.214 -3.154 0.074", "Cl -1.146 1.374 -2.974", "O 0.148 -1.317 -3.816", "O -1.635 -1.103 0.730", "O 1.186 -1.719 -1.383", "H -1.562 1.170 3.036", "H 0.192 0.961 3.276", "H -0.431 2.292 2.265", "H 0.383 -1.384 2.776", "H 1.661 -0.757 1.969", "H -1.751 2.350 0.311", "H -2.089 1.200 -0.812", "H 0.921 -0.641 -0.850", "H 2.725 1.059 1.038", "H 1.509 2.942 0.107", "H 2.765 1.469 -1.363", "H -2.882 1.206 0.643", "H 0.776 -2.004 1.308", "H -1.195 -1.980 0.530", "H 0.618 -2.402 -0.864", "H -0.554 -1.942 -4.055", "H 0.020 0.845 -1.160", "H 0.809 -1.657 -2.307", "H -0.322 -0.467 -3.619"], "intermediate 6": ["C -0.118 1.283 2.492", "Si -0.373 0.233 0.976", "N 1.064 -1.041 1.585", "N -1.691 1.537 0.277", "N 0.644 0.516 -0.549", "Si 1.945 1.787 -0.569", "F -0.874 -2.983 -0.523", "Cl -1.313 1.068 -2.928", "O -2.130 -2.042 -2.685", "O -1.465 -0.967 0.828", "O 1.402 -2.078 -1.340", "H -1.090 1.627 2.877", "H 0.419 0.771 3.302", "H 0.455 2.188 2.226", "H 0.732 -1.523 2.427", "H 1.937 -0.575 1.855", "H -1.397 2.517 0.355", "H -1.930 1.383 -0.717", "H 1.056 -0.409 -0.851", "H 2.871 1.457 0.531", "H 1.263 3.077 -0.351", "H 2.589 1.706 -1.893", "H -2.563 1.457 0.811", "H 1.326 -1.777 0.920", "H -1.224 -1.831 0.343", "H 0.531 -2.517 -1.115", "H -1.866 -1.100 -2.739", "H -0.002 0.731 -1.359", "H 1.472 -2.107 -2.305", "H -1.671 -2.391 -1.882"], "saddle 7": ["C -0.124 1.300 2.298", "Si -0.357 -0.070 1.063", "N 1.229 -1.121 1.560", "N -1.954 0.665 0.208", "N 0.604 0.414 -0.498", "Si 1.788 1.798 -0.441", "F -0.708 -2.062 -0.628", "Cl -1.067 1.898 -2.733", "O -2.028 -1.186 -2.740", "O -1.309 -1.275 1.732", "O 1.643 -2.062 -1.649", "H -0.753 1.084 3.177", "H 0.914 1.393 2.650", "H -0.441 2.276 1.900", "H 1.147 -1.386 2.547", "H 2.143 -0.666 1.457", "H -1.821 1.472 -0.421", "H -2.427 -0.049 -0.358", "H 1.097 -0.416 -0.894", "H 2.424 1.849 -1.770", "H 2.767 1.466 0.615", "H 1.032 3.020 -0.125", "H -2.623 0.944 0.933", "H 1.276 -2.001 1.033", "H -1.412 -1.988 1.071", "H 1.589 -1.995 -2.614", "H -1.760 -0.246 -2.808", "H -0.043 0.692 -1.273", "H 0.707 -2.224 -1.342", "H -1.532 -1.527 -1.953"], "intermediate 7": ["C 0.211 2.227 0.566", "Si -0.614 0.506 0.616", "N -1.551 -1.237 0.693", "N -2.307 1.290 1.309", "N 1.042 -0.456 0.126", "Si 2.334 -0.595 1.364", "F -0.221 0.181 2.267", "Cl 0.368 -3.519 -0.734", "O -0.364 -1.299 -2.886", "O -1.195 0.521 -1.035", "O 1.922 0.277 -2.663", "H 0.532 2.567 1.563", "H -0.486 2.985 0.169", "H 1.097 2.242 -0.090", "H -1.741 -1.522 1.658", "H -1.034 -2.022 0.258", "H -2.963 0.635 1.748", "H -2.099 1.997 2.021", "H 0.842 -1.424 -0.197", "H 1.928 -1.607 2.357", "H 2.584 0.724 1.973", "H 3.555 -1.054 0.660", "H -2.826 1.765 0.564", "H -2.451 -1.198 0.205", "H 2.723 -0.232 -2.858", "H -0.984 1.346 -1.495", "H 1.176 -0.338 -2.864", "H -0.141 -2.085 -2.339", "H 1.417 -0.005 -0.727", "H -0.755 -0.669 -2.229"], "saddle 8": ["C 0.911 -2.613 1.182", "Si 0.129 -1.146 0.320", "N -0.331 -1.964 -1.386", "N 0.238 0.068 1.823", "N -1.119 0.920 -0.877", "Si -2.855 0.817 -0.907", "F -1.493 -1.330 0.726", "Cl 0.972 0.195 -3.439", "O 0.167 2.978 1.050", "O 1.424 -0.317 -0.396", "O 2.644 1.989 0.413", "H 1.070 -3.467 0.505", "H 1.895 -2.334 1.594", "H 0.285 -2.963 2.019", "H -0.129 -1.357 -2.202", "H -1.317 -2.236 -1.437", "H 1.189 0.091 2.205", "H 0.007 1.049 1.594", "H -0.656 0.922 -1.794", "H -3.503 1.898 -1.704", "H -3.362 0.917 0.481", "H -3.250 -0.476 -1.516", "H -0.382 -0.219 2.586", "H 0.217 -2.819 -1.534", "H 0.188 3.548 1.833", "H 1.383 -0.141 -1.365", "H 2.255 1.129 0.112", "H -0.757 1.723 -0.353", "H 1.113 2.776 0.844", "H 3.066 2.364 -0.375"]}, "run_times": ["search by a learned potential (OrbMol-v2) plus a model of solvation (30 atoms): 912 s on 32 vCPUs (Intel Xeon).", "convergence of saddles, with the descents to their ends, by B3LYP-D4 in C-PCM water, in PySCF, 15 runs (30 atoms): 334 to 852 s each on 8 vCPUs (AMD EPYC, Intel Xeon).", "relaxation of the lowest candidates by B3LYP-D4 in C-PCM water, in PySCF, 11 runs (30 atoms): 62 to 821 s each on 8 vCPUs (AMD EPYC, Intel Xeon).", "vibrations by B3LYP-D4 in C-PCM water, in PySCF, 18 runs (30 atoms): 422 to 1,193 s each on 32 vCPUs (AMD EPYC, Intel Xeon).", "def2-TZVPD single points in PySCF, in four functionals in SMD water, and in ωB97M-V also in C-PCM and a vacuum, 27 runs (2 to 30 atoms): 11 to 1,538 s each on 4 vCPUs (AMD EPYC, Intel Xeon).", "search by a learned potential (OrbMol-v2) plus a model of solvation, 3 runs (12 to 17 atoms): 130 to 255 s each on 16 vCPUs (AMD EPYC, Intel Xeon).", "relaxation of the lowest candidates by B3LYP-D4 in C-PCM water, in PySCF, 5 runs (2 to 17 atoms): 12 to 327 s each on 4 vCPUs (AMD EPYC).", "vibrations by B3LYP-D4 in C-PCM water, in PySCF (17 atoms): 150 s on 16 vCPUs (AMD EPYC).", "vibrations by B3LYP-D4 in C-PCM water, in PySCF, 4 runs (2 to 13 atoms): 7 to 196 s each on 4 vCPUs (AMD EPYC).", "search by a learned potential (OrbMol-v2) plus a model of solvation, 2 runs (2 to 7 atoms): 11 to 22 s each on 4 vCPUs (AMD EPYC)."]}